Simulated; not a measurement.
{"formula": "Sc6GaAl", "space_group": "P4/mmm", "property": "Bader charges", "method": {"name": "r²SCAN, with Bader's analysis of the density", "program": "our DFT code", "known_error": "In our tests on over 100 crystals, our DFT code's and VASP's mean charges of an element differed by 0.01 e in the median, and by about 0.3 e at most, in perchlorates, where our DFT code's match a calculation with all the electrons."}, "notes": ["A Bader charge is not an oxidation state: in a salt it's usually smaller, and in an alloy it also counts how the atoms share the space.", "Our own script averages the atoms' charges, and gives any maximum of the density on a bond between two like atoms of a non-metal or metalloid to those atoms.", "Electrons between the atoms, as in an electride, count as an atom's unless the density has a maximum there.", "The remaining notes are on the crystal's structure and ground state.", "r²SCAN can give a metal moments that are too large, or that the real one lacks, and can choose the wrong order."], "caution": "Some of these results are doubtful; see the notes after them.", "structure": {"cell": {"a": 4.415, "c": 8.833}, "sites": [["Sc", "1a", 0, 0, 0], ["Sc", "1b", 0, 0, 0.5], ["Sc", "4i", 0, 0.5, 0.2476], ["Ga", "1c", 0.5, 0.5, 0], ["Al", "1d", 0.5, 0.5, 0.5]], "relaxed_in": "r²SCAN", "starting_structure": "a calculated one from the Alexandria database"}, "values": {"mean_charges_e": {"Sc": null, "Ga": -2.37, "Al": -2.38}, "mean_basin_volumes_Å3": {"Sc": 15.8, "Ga": 35.0, "Al": 36.5}, "electrons_outside_the_atoms_per_formula_unit": null}, "ground_state": {"method": "r²SCAN", "program": "our DFT code", "energy_above_hull_meV_per_atom": 45, "magnetic_order": "ferromagnetic"}, "notes_on_the_results": {"notes": ["The density has maxima away from the nuclei, whose 0.80 electrons per formula unit belong to no atom.", "Some are so faint that a small change of the density could remove them. Sc has +0.92 e with them and about +0.79 without, so its charge is not settled.", "The basins leave out 3% of the cell, where the density is under 0.001 electrons per bohr³ or belongs to no atom."]}, "run_times": {"this_property": ["Our DFT code, r²SCAN single point with Bader charges (8 atoms, 512 k-points, spin-polarised): 78 s on 4 vCPUs (AMD EPYC)."]}}